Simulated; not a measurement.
{"formula": "PbCuAsS3", "space_group": "Pmn2_1", "property": "relaxed structure and ground state", "method": {"name": "optB86b-vdW", "program": "VASP 6.6.1", "in_general": "The crystal is relaxed with density functional theory in VASP, a plane-wave PAW code, using optB86b-vdW, a nonlocal van der Waals functional, with spin. DFT starts from a learned potential's guess (PET-MAD or PET-OMat) where that lies near the starting structure, and from the starting structure too where the guess goes far. A few collinear magnetic orders are tried wherever a moment survives, and the relaxation keeps the starting symmetry unless such an order lowers it. All this is at 0 K, for perfectly ordered crystals, without zero-point energy, spin–orbit coupling or a Hubbard U. VASP gives the energies, forces and stresses, and our own optimiser moves the atoms and the cell, with the stress corrected for the finite cutoff.", "caveats": ["Spin–orbit coupling, which is left out, may narrow or close this gap. In our tests on 186 insulators with lead, pooled over methods from PBE and r²SCAN to hybrids and G₀W₀, it took 0.3 eV off the gap in the median, and up to 1.4."]}, "structure": {"cell": {"a": 7.665, "b": 8.061, "c": 8.708}, "sites": [["Pb", "2a", 0, 0.0594, 0], ["Pb", "2a", 0, 0.4206, 0.307], ["Cu", "4b", 0.2409, 0.2221, 0.7416], ["As", "2a", 0, 0.004, 0.4705], ["As", "2a", 0, 0.5636, 0.8855], ["S", "2a", 0, 0.2534, 0.5948], ["S", "2a", 0, 0.7221, 0.108], ["S", "4b", 0.2247, 0.0612, 0.3026], ["S", "4b", 0.2296, 0.3934, 0.9558]], "relaxed_in": "optB86b-vdW", "starting_structure": "a measured one from the Crystallography Open Database", "before_relaxation": {"space_group": "Pmn2_1", "cell": {"a": 7.634, "b": 8.076, "c": 8.737}, "sites": [["Pb", "2a", 0, 0.0537, 0], ["Pb", "2a", 0, 0.421, 0.3134], ["Cu", "4b", 0.2411, 0.2257, 0.7348], ["As", "2a", 0, 0.0041, 0.4646], ["As", "2a", 0, 0.5632, 0.8809], ["S", "2a", 0, 0.2515, 0.5863], ["S", "2a", 0, 0.722, 0.0997], ["S", "4b", 0.2247, 0.0587, 0.3013], ["S", "4b", 0.2294, 0.3958, 0.9507]]}}, "values": {"volume_Å3_per_atom": 22.42, "density_g_per_cm3": 5.45, "formation_energy_eV_per_atom": -0.348, "band_gap_eV": 0.78, "least_direct_gap_eV": 0.78, "magnetic_order": "none"}, "measured": ["Measured at an unlisted temperature: a = 7.634 Å, b = 8.076 Å and c = 8.737 Å (Edenharter et al., Zeitschrift für Kristallographie 131, 397, 1970; COD 9008199). The relaxed volume is 0.1% smaller. In the measured cell, the relaxed fractional coordinates put every atom within 0.09 Å of its measured place."], "notes_on_the_results": {"notes": ["Relaxed PbCuAsS₃: space group Pmn2_1, 24 atoms in the primitive cell, 22.42 Å³ per atom, 5.45 g/cm³", "Neighbours: Pb1 has 7 S at 2.88 to 3.24 Å and 2 Cu at 3.19 Å [1 more S at 3.86 Å]. Pb2 has 6 S (4 at 2.85 to 2.99 and 2 at 3.37 Å) [2 more S at 3.54 Å]. Cu has 4 S at 2.26 to 2.36 Å and 1 Pb at 3.19 Å [CuS₄ tetrahedron, angles 102 to 114°]. As1 and As2 have 3 S at 2.28 to 2.32 Å [AsS₃ trigonal pyramid]. S1 has 2 Cu at 2.26 Å, 1 As at 2.28 Å and 1 Pb at 2.85 Å. S2 has 1 As at 2.32 Å, 2 Cu at 2.35 Å and 2 Pb at 2.88 and 2.99 Å. S3 has 1 As at 2.31 Å, 1 Cu at 2.36 Å (As–S–Cu 92°) and 3 Pb (1 at 2.89, 1 at 3.15 and 1 at 3.37 Å). S4 has 1 As at 2.31 Å, 1 Cu at 2.32 Å (As–S–Cu 100°) and 2 Pb at 2.87 and 3.24 Å. The shortest Pb–As distance is 3.65 Å, Cu–Cu 3.69 Å and Pb–Pb 3.95 Å.", "Formation energy: −0.348 eV per atom, from fcc Pb (space group Fm-3m), fcc Cu (space group Fm-3m), grey As (space group R-3m) and orthorhombic S₈ (space group Fddd).", "Magnetism: no moments survive from a start with parallel spins.", "Band gap (optB86b-vdW): 0.78 eV, direct, at Γ. Spin–orbit coupling, which is left out, may narrow or close this gap. In our tests on 186 insulators with lead, pooled over methods from PBE and r²SCAN to hybrids and G₀W₀, it took 0.3 eV off the gap in the median, and up to 1.4."]}, "run_times": {"this_calculation": ["The learned potential PET-MAD, first guess at the structure, which DFT may not use (24 atoms): 19 s on 4 vCPUs (AMD EPYC).", "VASP, optB86b-vdW single point, 3 runs (24 atoms): from 92 s (8 k-points, spin-polarised, light settings) to 3.1 min (36 k-points) on 32 vCPUs, summing to 7.3 min.", "The learned potential PET-OMat, finite-difference Hessian to precondition DFT's relaxation (24 atoms): 16 s on 4 vCPUs (Intel Xeon).", "VASP, optB86b-vdW relaxation (24 atoms, 3×3×3 k-mesh, 6 steps): 6.2 min on 32 vCPUs (AMD EPYC).", "VASP, optB86b-vdW single point with band energies (24 atoms, 36 k-points, bands at 79 k-points): 11 min on 32 vCPUs (AMD EPYC).", "Together these used 13 vCPU-hours."]}}